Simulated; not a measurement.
{"formula": "Mg2V2O7", "space_group": "C2/m", "property": "spin–orbit splittings at the band edges", "method": {"name": "r²SCAN with spin–orbit coupling", "program": "dft", "known_error": "In our tests on 11 semiconductors with no atom heavier than tellurium, r²SCAN's split-off energies were typically 5% under the measured ones (in Carrier and Wei, arXiv:cond-mat/0403409), while its gaps are usually too narrow, and its spin splittings have had only one test against measurement (Sakano et al., arXiv:1205.3005)."}, "notes": ["The bands, and so the gap, were made self-consistent with spin–orbit coupling, with no atom moved.", "The crystal has an inversion, which with time reversal keeps every level twofold, so no band's spins are split.", "Coordinates of k are in the reciprocal axes of the conventional cell.", "The remaining notes are on the crystal's structure and ground state.", "In our tests on thirteen oxides of pentavalent V, the gap in r²SCAN was from 13% narrower than the measured one to 30% wider, and more often wider."], "structure": {"cell": {"a": 6.379, "b": 8.611, "c": 4.94, "beta": 102.49}, "sites": [["Mg", "4g", 0, 0.315, 0], ["V", "4i", 0.2449, 0, 0.3963], ["O", "2c", 0, 0, 0.5], ["O", "4i", 0.4184, 0, 0.7222], ["O", "8j", 0.2302, 0.165, 0.2063]], "relaxed_in": "r²SCAN", "starting_structure": "a calculated one from the Alexandria database"}, "values": {"r²SCAN_gap_without_the_coupling_eV": 2.86, "r²SCAN_gap_with_the_coupling_eV": 2.86, "valence_top_at": "Γ", "conduction_bottom_at": "zone-boundary point k = (0.5, 0.5, 0)", "valence_spin_splitting_meV": 0, "valence_spin_splitting_coefficient_α_eV_Å": 0, "conduction_spin_splitting_meV": 0, "conduction_spin_splitting_coefficient_α_eV_Å": 0}, "ground_state": {"method": "r²SCAN", "program": "dft", "energy_above_hull_meV_per_atom": 14, "magnetic_order": "none"}, "notes_on_the_results": {"notes": ["Without the coupling, neither edge is a threefold level that lies clear of the other bands, so no split-off energy is given.", "The remaining notes are on the crystal's structure and ground state.", "The crystal lies 14 meV per atom above another structure of this formula, a measured one (COD 9009746) in space group P2_1/c."]}, "run_times": {"this_property": ["r²SCAN+SOC single point with band energies (11 atoms, 80 k-points, with a search for the band edges over many further k-points): 9 s on 16 vCPUs (AMD EPYC)."]}}